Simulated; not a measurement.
{"formula": "CaFe4Al8", "space_group": "I4/mmm", "property": "Raman spectrum", "method": {"name": "harmonic modes at Γ, from force constants by displacements in r²SCAN", "program": "The DFT code, with our own scripts for the modes and their symmetries", "known_error": "In our tests on 8 metals, half of 23 measured Raman lines were met within 2.1%, but three were 13 to 15% off."}, "notes": ["The lines' areas aren't calculated.", "Scattering by magnons is left out.", "The k-points can move a metal's low modes far: in our tests a denser mesh raised one by half in one metal, and made a large imaginary one real in another.", "The remaining notes are on the crystal's structure and ground state.", "r²SCAN can give a metal moments that are too large, or that the real one lacks, and can choose the wrong order."], "caution": "Some of these results are doubtful; see the notes after them.", "values": {"lines_allowed_by_symmetry": 8, "strongest_line_cm-1": null, "strongest_line_percent_of_area": null, "strongest_line_efficiency_1e-9_per_cm_per_sr": null, "total_efficiency_1e-9_per_cm_per_sr": null, "lines": [{"frequency_cm-1": 175, "symmetry": "Eg", "kinetic_energy_and_motion": "Al 100%"}, {"frequency_cm-1": 200, "symmetry": "B1g", "kinetic_energy_and_motion": "Al 100%"}, {"frequency_cm-1": 237, "symmetry": "B2g", "kinetic_energy_and_motion": "Al 100%"}, {"frequency_cm-1": 268, "symmetry": "A1g", "kinetic_energy_and_motion": "Al 100%"}, {"frequency_cm-1": 301, "symmetry": "B1g", "kinetic_energy_and_motion": "Al 100%"}, {"frequency_cm-1": 306, "symmetry": "A1g", "kinetic_energy_and_motion": "Al 100%"}, {"frequency_cm-1": 323, "symmetry": "B2g", "kinetic_energy_and_motion": "Al 100%"}, {"frequency_cm-1": 340, "symmetry": "Eg", "kinetic_energy_and_motion": "Al 100%"}], "optical_modes_by_where_symmetry_allows_them": {"Raman": "2A1g + 2B1g + 2B2g + 2Eg", "infrared": "4A2u + 7Eu", "neither Raman nor infrared": "A1u + 2A2g + 2B1u + 3B2u"}}, "structure": {"cell": {"a": 8.757, "c": 5.032}, "sites": [["Ca", "2a", 0, 0, 0], ["Fe", "8f", 0.25, 0.25, 0.25], ["Al", "8i", 0.3392, 0, 0], ["Al", "8j", 0.2735, 0.5, 0]], "relaxed_in": "r²SCAN", "starting_structure": "a calculated one from the Materials Project"}, "ground_state": {"method": "r²SCAN", "program": "dft", "energy_above_hull_meV_per_atom": 0, "magnetic_order": "ferromagnetic"}, "notes_on_the_results": {"notes": ["In r²SCAN the crystal has no gap, so any laser would be in resonance.", "A separate calculation of its harmonic spectrum, by frozen waves, found no imaginary mode at its own wavevectors."]}, "run_times": {"this_property": ["r²SCAN finite-difference Γ-point phonons with their ground state (13 atoms, 500 k-points, spin-polarised): 6.9 min on 16 vCPUs (AMD EPYC)."]}}